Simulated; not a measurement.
{"formula": "Sr2TaN3", "space_group": "C2/c", "property": "point defect", "of": {"defect": "interstitial Ta"}, "method": {"name": "DD-RSH-CAM supercell at one k-point, with the atoms held where r²SCAN left them after a search in PBEsol, and corrected for its size", "program": "VASP 6.6.1, with our DFT code for the band gap and the permittivities, and pydefect 0.10.1 for the correction", "known_error": "This sort of defect wasn't checked systematically, but donors' levels deeper than 0.1 eV were 0.4 eV from measured ones on average, and anion vacancies' 0.2 eV."}, "notes": ["Charges from +5 to −1 were calculated, in a supercell of 72 atoms whose images lie 10.6 Å apart. There, at one mean-value k-point, away from Γ, VASP relaxed 19 defect structures with PBEsol, and then, with r²SCAN, the best at each charge that the defect held. A relaxation stops, often at its first step in the second functional, once it is predicted to gain under 4 meV more in the first or 8 meV in the second, and that gain is counted. One that runs out of steps may have up to 50 meV left. The size correction (after Kumagai and Oba) uses a static permittivity of 12.4 to 15.8 by axis.", "Each charge's spin was chosen at a k-point that splits degenerate levels, and in PBEsol unless another came close there, so a higher one may be the true one. Only its likeliest places were calculated, so a lower one may have been missed. Only the nearest neighbours are listed, so longer bonds may be left out.", "The remaining notes are on the crystal's structure and ground state.", "The gap in r²SCAN is typically 20 to 30% too narrow, by our tests."], "caution": "Some of these results are doubtful; see the notes after them.", "values": {"host_band_gap_eV": 4.0, "stable_charges": [5, 3, 1, 0, -1], "further_charges_may_be_stable": true, "transition_levels": [{"charges": "+5/+3", "above_valence_band_eV": 1.47, "below_conduction_band_eV": 2.53}, {"charges": "+3/+1", "above_valence_band_eV": 2.35, "below_conduction_band_eV": 1.65}, {"charges": "+1/0", "above_valence_band_eV": 2.8, "below_conduction_band_eV": 1.2}, {"charges": "0/-1", "above_valence_band_eV": 3.11, "below_conduction_band_eV": 0.89}]}, "structure": {"cell": {"a": 6.014, "b": 11.276, "c": 12.593, "beta": 92.23}, "sites": [["Sr", "8f", 0.2309, 0.116, 0.4234], ["Sr", "8f", 0.2445, 0.2013, 0.8594], ["Ta", "8f", 0.2347, 0.4982, 0.3364], ["N", "4e", 0, 0.5822, 0.25], ["N", "4e", 0, 0.9999, 0.25], ["N", "8f", 0.1714, 0.3373, 0.3745], ["N", "8f", 0.2117, 0.0934, 0.0411]], "relaxed_in": "r²SCAN", "starting_structure": "a measured one from the Crystallography Open Database"}, "ground_state": {"method": "r²SCAN", "program": "our DFT code", "energy_above_hull_meV_per_atom": 0, "magnetic_order": "none"}, "notes_on_the_results": {"notes": ["VASP then ran DD-RSH-CAM on seven of the defect's structures and on the perfect cell, with the atoms held. Those are the states that were stable in r²SCAN or might become so, with any other spin that lay lowest in PBEsol but that neither of the two could hold, and the hybrid hasn't tested any other charge. The valence-band top is the perfect cell's highest level, moved by r²SCAN's step from its k-point to the true top, and the gap of 4.0 eV is DD-RSH-CAM's by our DFT code. These values leave out spin–orbit coupling, which hardly changes the ground state's gap. DD-RSH-CAM's share of exact exchange falls from 100% at short range to 19% at long range, which is the inverse of the crystal's electronic permittivity, and is half way between at 0.4 Å. Where a band edge is made of d levels whose shell isn't full, DD-RSH-CAM's gap can be far too wide: by 1 to 3 eV in the monoxides from MnO to NiO (Liu et al., 2020, J. Phys.: Condens. Matter 32, 015502). In our tests it is 0.7 eV too wide in TiO₂, whose shell is empty, and in LiCoO₂, whose cobalt has no moment, it is 6.5 eV where HSE06 gives 4.2.", "As the Fermi level rises through the gap, the defect's charge goes from +5 to +3, then +1, then 0, then −1. (+5/+3) lies 1.47 eV above the valence-band top and 2.53 eV below the conduction-band bottom. It takes more than one electron at once (negative U), and there the charge +4 lies 0.55 eV higher. (+3/+1) lies 2.35 eV above the valence-band top and 1.65 eV below the conduction-band bottom. It takes more than one electron at once, but there the charge +2 lies 0.06 eV higher, so near that a negative U isn't shown. (+1/0) lies 2.80 eV above the valence-band top and 1.20 eV below the conduction-band bottom. (0/−1) lies 3.11 eV above the valence-band top and 0.89 eV below the conduction-band bottom.", "Counting from the valence-band top, the study from r²SCAN's energies, in HSE06's gap of 3.5 eV, has (+5/+3) at 1.20 eV; (+3/+2) at 1.91 eV; (+2/+1) at 1.95 eV; (+1/0) at 2.39 eV; (0/−1) at 2.68 eV. That puts (+5/+3) 2.31 eV, (+3/+2) 1.60 eV, (+2/+1) 1.56 eV, (+1/0) 1.12 eV and (0/−1) 0.83 eV below HSE06's conduction-band bottom.", "At a charge of +3, it has 3 N at 1.91 to 1.95 Å, and one Sr atom has moved 1.5 Å away from it. At a charge of +1, it has 3 N at 1.96 to 2.08 Å, and 2 Sr atoms have moved 0.9 to 1.0 Å away from it. At a charge of +5, it has 4 N at 1.92 to 1.97 Å, and one N atom has moved 1.0 Å towards it. At a charge of 0, with one unpaired electron and 54% of the atoms' spin on one Ta, it has 3 N at 2.01 to 2.20 Å, and 2 Sr atoms have moved 0.9 to 1.0 Å away from it. At a charge of −1, it has 3 N at 2.03 to 2.33 Å, and 2 Sr atoms have moved 0.9 Å away from it.", "Where Ta has a partly filled d or f shell, its levels are less sure, since its structures and spins come from semilocal functionals, and a hybrid too can misplace such a shell. At a charge of +5 the correction for the cell's size is 3.7 eV. It takes the charge as a point, and hasn't been tested here at so high a charge, so what rests on that state is less sure than usual.", "The remaining notes are on the crystal's structure and ground state.", "An estimate puts this formula's other structure higher. It rests on a stored DFT result in our DFT code's r²SCAN+rVV10, shifted by a fit to the scale of our DFT code's r²SCAN. Only the shift depends on a structure that a learned potential relaxed."]}, "run_times": {"this_property": ["Our DFT code, r²SCAN DFPT permittivity and Born charges with their ground state (24 atoms, 40 k-points, further k-points of its own for the field's response): 41 s on 16 vCPUs (AMD EPYC).", "Our DFT code, RPA@r²SCAN dielectric matrix at one q-point with its ground state (24 atoms, 3 k-points, 1,780 empty bands, 150 eV screening cutoff): 91 s on 16 vCPUs (AMD EPYC).", "Our DFT code, DD-RSH-CAM single point (24 atoms, 24 k-points): 3.4 min on 16 vCPUs (AMD EPYC).", "Our DFT code, DD-RSH-CAM's screened stand-in single point with band energies (24 atoms, 24 k-points, bands at 6 k-points): 5.0 min on 16 vCPUs (AMD EPYC).", "Our DFT code, r²SCAN single point (24 atoms, 24 k-points): 18 s on 4 vCPUs (AMD EPYC).", "Our DFT code, HSE06 single point with band energies (24 atoms, 24 k-points, bands at 6 k-points): 3.8 min on 16 vCPUs (AMD EPYC).", "Our DFT code, r²SCAN single point with band energies (24 atoms, 50 k-points, bands at 4 k-points): 10 s on 16 vCPUs (AMD EPYC).", "Our DFT code, r²SCAN DFPT Γ-point phonons, permittivity and Born charges with their ground state (24 atoms, 40 k-points, further k-points of its own for the field's response): 67 s on 16 vCPUs (AMD EPYC).", "pydefect, finite-size charge corrections, 30 runs: 2 to 3 s each on 4 vCPUs, summing to 69 s.", "Its runs, timed or not, include those on the perfect crystal, and the semilocal search for the defect's structures."]}}